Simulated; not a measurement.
{"formula": "La2Ti2O7", "space_group": "P2_1", "property": "point defect", "of": {"defect": "interstitial La"}, "method": {"name": "HSE06 supercell at one k-point, with the atoms relaxed from where r²SCAN left them after a search in PBEsol, and corrected for its size", "program": "VASP 6.6.1, with our DFT code for the band gap and the permittivities, and pydefect 0.10.1 for the correction", "known_error": "This sort of defect wasn't checked systematically, but donors' levels deeper than 0.1 eV were 0.3 eV from measured ones on average, and anion vacancies' 0.5 eV; those tests had no relaxation in the hybrid."}, "notes": ["Charges from +3 to +1 were calculated, in a supercell of 88 atoms whose images lie 9.6 Å apart. There, at one mean-value k-point, away from Γ, VASP relaxed 65 defect structures with PBEsol, and then, with r²SCAN, the best at each charge that the defect held. A relaxation stops, often at its first step in the second functional, once it is predicted to gain under 4 meV more in the first or 8 meV in the second, and that gain is counted. One that runs out of steps may have up to 50 meV left. The size correction (after Kumagai and Oba) uses a static permittivity of 39 to 93 by axis.", "Each charge's spin was chosen at a k-point that splits degenerate levels, and in PBEsol unless another came close there, so a higher one may be the true one. Only its likeliest places were calculated, so a lower one may have been missed. Only the nearest neighbours are listed, so longer bonds may be left out.", "In such a compound of Ti, HSE06's gap may be too wide as well as too narrow, and the levels' depths err with it.", "The remaining notes are on the crystal's structure and ground state.", "In a wide-gap oxide of Ti, V, Nb, Ta, Mo or W, the gap in r²SCAN is typically 0 to 15% below the measured edge of absorption, by our tests."], "caution": "Some of these results are doubtful; see the notes after them.", "structure": {"cell": {"a": 7.784, "b": 5.564, "c": 13.078, "beta": 98.57}, "sites": [["La", "2a", 0.1474, 0, 0.0819], ["La", "2a", 0.2267, 0.5906, 0.4026], ["La", "2a", 0.2792, 0.0963, 0.6148], ["La", "2a", 0.3505, 0.5429, 0.8894], ["Ti", "2a", 0.0318, 0.5845, 0.6193], ["Ti", "2a", 0.0775, 0.0533, 0.8225], ["Ti", "2a", 0.4168, 0.5491, 0.1741], ["Ti", "2a", 0.4726, 0.0858, 0.379], ["O", "2a", 0.0334, 0.3308, 0.5178], ["O", "2a", 0.0297, 0.8959, 0.686], ["O", "2a", 0.0864, 0.7929, 0.9076], ["O", "2a", 0.1033, 0.3861, 0.7266], ["O", "2a", 0.1216, 0.2734, 0.9303], ["O", "2a", 0.1741, 0.6319, 0.1952], ["O", "2a", 0.2233, 0.0508, 0.3924], ["O", "2a", 0.2733, 0.6612, 0.5932], ["O", "2a", 0.3274, 0.0217, 0.8084], ["O", "2a", 0.3834, 0.2782, 0.1028], ["O", "2a", 0.4033, 0.7633, 0.0611], ["O", "2a", 0.4381, 0.4001, 0.3154], ["O", "2a", 0.476, 0.3302, 0.5197], ["O", "2a", 0.4897, 0.8919, 0.2704]], "relaxed_in": "r²SCAN", "starting_structure": "a measured one from the Crystallography Open Database"}, "values": {"host_band_gap_eV": 4.56, "stable_charges": null, "transition_levels": [{"charges": "+3/+2", "above_valence_band_eV": 3.69, "below_conduction_band_eV": 0.87}, {"charges": "+2/+1", "above_valence_band_eV": null, "below_conduction_band_eV": null}, {"charges": "+1/0", "above_valence_band_eV": null, "below_conduction_band_eV": null}], "capture_of_a_carrier": {"charge_before": 2, "captures": "hole", "zero_phonon_line_eV": 3.69, "relaxation_energy_eV": 1.07, "mean_phonon_energy_meV": 75, "huang_rhys_factor": 14.3, "classical_barrier_to_nonradiative_capture_eV": 1.61, "emission_peak_if_radiative_eV": 2.62, "emission_width_at_300_K_eV": 0.7}}, "ground_state": {"method": "r²SCAN", "program": "our DFT code", "energy_above_hull_meV_per_atom": 0, "magnetic_order": "none"}, "notes_on_the_results": {"notes": ["VASP then relaxed the perfect cell and four of the defect's structures in HSE06, on the same lattice. The perfect cell's atoms moved by up to 0.03 Å, which gained 0.09 eV, and the defect's structures were given the same moves beforehand. The valence-band top is the perfect cell's highest level, moved by r²SCAN's step from its k-point to the true top. The gap of 4.56 eV is HSE06's by our DFT code on r²SCAN's structure, plus the 0.08 eV by which relaxing widened it at the cell's k-point.", "With r²SCAN, VASP also ran the states that are stable or nearly so in a larger supercell, of 176 atoms whose images lie 13.6 Å apart, but not every run there finished and came to rest. So they all keep the first cell's energies.", "As the Fermi level rises through the gap, the defect's charge seems to go from +3 to +2, then +1, then 0. (+3/+2) lies 3.69 eV above the valence-band top and 0.87 eV below the conduction-band bottom. (+2/+1) isn't settled: at a charge of +1, a further electron may well be held like the one before it, but this method can't show by how much. (+1/0) isn't settled: at a charge of +1, a further electron may well be held like the one before it, but this method can't show by how much. It isn't known whether the defect can turn negative.", "Counting from the valence-band top, the study from r²SCAN's energies, in HSE06's gap of 4.48 eV on r²SCAN's structure, has (+3/+2) at 3.80 eV; (+2/+1) not settled; (+1/0) not settled. That study's energy at a charge of +2 isn't plain r²SCAN's, whose self-interaction tends to spread a carrier. The trapped electron's energy is taken from its orbital, as calculated in the same structure without that carrier. Not all of that study's levels are settled.", "At a charge of +3, it has 9 O at 2.29 to 2.74 Å, and one La atom has moved 0.7 Å away from it. At a charge of +2, with one unpaired electron and 85% of the atoms' spin on one Ti, it has 8 O at 2.29 to 2.75 Å, and one La atom has moved 0.7 Å away from it.", "At a charge of +1 it can rearrange, but the best such structure that was found misses being stable by 0.22 eV where it comes nearest: it has 8 O at 2.30 to 2.72 Å, and one La atom has moved 0.7 Å away from it.", "The defect's own relaxation in HSE06 gained 0.03 eV at +3, 0.05 eV at +2 and 0.13 eV at +1. With self-interaction taken out, the study in r²SCAN traps an electron 0.68 eV from the conduction-band bottom, at a charge of +2. Methods can differ by half an eV or more on such a carrier, even on one structure.", "At a charge of +2 the defect can capture a hole from the valence-band top, which frees 3.69 eV. The atoms then move, by 2.9 amu^½ Å in mass-weighted distance, and give 1.07 eV to phonons, so the emission peaks at 2.62 eV. Of that relaxation, 0.28 eV is the correction for the cell's size, mostly for the ions' polarisation beyond it. The motion and its forces are only those within the cell. By the forces that set off that motion, the phonons' mean energy is 75 meV, and so the Huang–Rhys factor is 14. That makes the band 0.67 eV wide at half its height in the cold, and 0.70 eV at 300 K. The two states' parabolas cross 1.6 eV up, which is the classical barrier to capture without light. Any error in HSE06's gap passes into these energies. Stiff modes rule the phonons' mean energy, so the Huang–Rhys factor is a lower bound. In our one test, HSE06 put the emission of C in GaN 0.6 eV too low.", "At a charge of +3 and +1 at least one starting structure didn't settle, or rearranged the whole cell, and is left out. Where La has a partly filled d or f shell, its levels are less sure, since its starting structures and spins come from semilocal functionals, and a hybrid too can misplace such a shell.", "These further numbers aren't settled. By HSE06's own states, at +3, +2 and +1, (+2/+1) lies 0.19 eV inside the conduction band."]}, "run_times": {"this_property": ["Our DFT code, r²SCAN single point (44 atoms, 18 k-points): 28 s on 4 vCPUs (Intel Xeon 6975P-C).", "Our DFT code, HSE06 single point with band energies (44 atoms, 12 k-points, bands at 7 k-points): 14 min on 16 vCPUs (AMD EPYC).", "Our DFT code, r²SCAN single point with band energies (44 atoms, 36 k-points, bands at 4 k-points): 53 s on 4 vCPUs (AMD EPYC 9R45).", "Our DFT code, r²SCAN DFPT Γ-point phonons, permittivity and Born charges with their ground state (44 atoms, 18 k-points, further k-points of its own for the field's response): 3.8 min on 16 vCPUs (AMD EPYC).", "Our DFT code, r²SCAN DFPT Γ-point phonons with their ground state (44 atoms, 72 k-points): 27 min on 16 vCPUs (AMD EPYC).", "pydefect, finite-size charge corrections, 89 runs: 2 to 10 s each on 4 vCPUs, summing to 4.1 min.", "Its runs, timed or not, include those on the perfect crystal, and the semilocal search for the defect's structures."]}}